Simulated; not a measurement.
{"formula": "C14H10Cl3NO4", "space_group": "C2", "property": "band gap", "method": {"name": "HSE06, without phonons or spin–orbit coupling, but for the values that name the coupling", "program": "dft", "known_error": "In our tests on crystals of molecules or rare-gas atoms, HSE06's gap was 2 to 4.6 eV narrower than our G₀W₀'s and 3.8 narrower than one measured band gap, though 0.3 above one edge of absorption."}, "structure": {"cell": {"a": 12.611, "b": 7.531, "c": 15.915, "beta": 108.94}, "sites": [["C", "4c", 0.0111, 0, 0.2297], ["C", "4c", 0.013, 0.6397, 0.7459], ["C", "4c", 0.0451, 0.745, 0.3261], ["C", "4c", 0.0476, 0.8942, 0.8419], ["C", "4c", 0.0583, 0.9269, 0.3137], ["C", "4c", 0.0589, 0.712, 0.8299], ["C", "4c", 0.0969, 0.6555, 0.413], ["C", "4c", 0.1206, 0.0491, 0.3886], ["C", "4c", 0.183, 0.1925, 0.6696], ["C", "4c", 0.1923, 0.0128, 0.6545], ["C", "4c", 0.2082, 0.4755, 0.1903], ["C", "4c", 0.2179, 0.6554, 0.1746], ["C", "4c", 0.2273, 0.2647, 0.7541], ["C", "4c", 0.2473, 0.9031, 0.7253], ["H", "4c", 0.0197, 0.1404, 0.2184], ["H", "4c", 0.0192, 0.4982, 0.7364], ["H", "4c", 0.056, 0.3635, 0.5962], ["H", "4c", 0.1128, 0.2391, 0.5347], ["H", "4c", 0.157, 0.9595, 0.588], ["H", "4c", 0.1844, 0.412, 0.5935], ["H", "4c", 0.1827, 0.7093, 0.1082], ["H", "4c", 0.2185, 0.678, 0.5277], ["H", "4c", 0.2212, 0.4061, 0.7646], ["H", "4c", 0.244, 0.263, 0.2857], ["O", "4c", 0.069, 0.5065, 0.4292], ["O", "4c", 0.0703, 0.1092, 0.4374], ["O", "4c", 0.1766, 0.7487, 0.4689], ["O", "4c", 0.2213, 0.0855, 0.3931], ["N", "4c", 0.1303, 0.3081, 0.5945], ["Cl", "4c", 0.1052, 0.9907, 0.9445], ["Cl", "4c", 0.1248, 0.5749, 0.9177], ["Cl", "4c", 0.1383, 0.3355, 0.1033]], "relaxed_in": "r²SCAN+rVV10", "starting_structure": "a measured one from the Crystallography Open Database"}, "values": {"band_gap_eV": 4.16, "gap_type": "direct", "valence_top_at": "Γ", "conduction_bottom_at": "Γ", "least_direct_gap_eV": 4.16, "band_gap_with_spin_orbit_eV": 4.16}, "ground_state": {"method": "r²SCAN+rVV10", "program": "dft", "energy_above_hull_meV_per_atom": 233, "band_gap_eV": 3.35, "magnetic_order": "none"}, "notes_on_the_results": {"notes": ["Spin–orbit coupling doesn't change the gap in r²SCAN on this structure, and so is taken not to change HSE06's."]}, "run_times": {"this_property": ["HSE06 single point with band energies (64 atoms, 9 k-points, bands at 5 k-points): 86 s on 16 vCPUs (Intel Xeon).", "r²SCAN single point, 2 runs (64 atoms): 21 s (60 k-points) and 27 s (15 k-points) on 16 vCPUs.", "r²SCAN single point with band energies, 2 runs (64 atoms, 15 k-points): 33 s (bands at 6 k-points) and 60 s (bands at 50 k-points) on 16 vCPUs (Intel Xeon).", "r²SCAN+SOC single point with band energies (64 atoms, 15 k-points, with a search for the band edges over many further k-points): 4.0 min on 16 vCPUs (Intel Xeon).", "Together these used 2.1 vCPU-hours.", "Of these, the runs added for a study of the band edges with spin–orbit coupling (methods run: r²SCAN, r²SCAN+SOC) used 1.7 vCPU-hours.", "A calculation may also rest on runs that weren't added for it."]}}